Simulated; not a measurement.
{"formula": "BaLaPd4Sn2", "space_group": "P-6m2", "property": "electric field gradients and quadrupole couplings", "method": {"name": "r²SCAN", "program": "our DFT code", "known_error": "In our tests on 74 crystals, 83 quadrupole couplings of various elements lay typically 10% from the measured ones, and within 25% four times in five, though small ones can be far off."}, "notes": ["The gradients are for atoms at rest. Vzz is the tensor's principal value of largest size. A coupling is the size of eQVzz/h, for the isotope's tabulated quadrupole moment Q (Stone, IAEA, INDC(NDS)-0833, 2021). A site's number counts its element's sites in the structure's order.", "Spin–orbit coupling is left out, which can move the gradients at and beside Sn. In our tests it moved some heavy elements' by next to nothing, and Bi's in Bi₂Se₃ by over half."], "caution": "Some of these results are doubtful; see the notes after them.", "structure": {"cell": {"a": 4.636, "c": 10.417}, "sites": [["Ba", "1a", 0, 0, 0], ["La", "1d", "1/3", "2/3", 0.5], ["Pd", "2g", 0, 0, 0.3218], ["Pd", "2h", "1/3", "2/3", 0.216], ["Sn", "2i", "2/3", "1/3", 0.2648]], "relaxed_in": "r²SCAN", "starting_structure": "a calculated one from the Open Quantum Materials Database"}, "values": {"sites": {"Ba": {"Vzz_1e21_V_per_m2": -13.1, "asymmetry": 0.0, "isotope": "137Ba", "quadrupole_coupling_size_MHz": 75.0, "highest_NQR_line_MHz": 37.5}, "La": {"Vzz_1e21_V_per_m2": -9.56, "asymmetry": 0.0, "Vzz_axis": "along c (towards a neighbouring Pd)", "isotope": "139La", "quadrupole_coupling_size_MHz": 47.6, "highest_NQR_line_MHz": 10.2}, "Pd1": {"Vzz_1e21_V_per_m2": 8.17, "asymmetry": 0.0, "isotope": "105Pd", "quadrupole_coupling_size_MHz": 130, "highest_NQR_line_MHz": 39.1}, "Pd2": {"Vzz_1e21_V_per_m2": 13.5, "asymmetry": 0.0, "isotope": "105Pd", "quadrupole_coupling_size_MHz": 215, "highest_NQR_line_MHz": 64.4}, "Sn": {"Vzz_1e21_V_per_m2": 11.4, "asymmetry": 0.0}}}, "ground_state": {"method": "r²SCAN", "program": "our DFT code", "energy_above_hull_meV_per_atom": 38, "magnetic_order": "none"}, "notes_on_the_results": {"notes": ["The gradient at Pd1 and Pd2 is what is left of large parts that cancel. In our repeats of gradients over 0.3 × 10²¹ V/m² that passed our other checks, our DFT code's and VASP's sizes differed by over a quarter at 3 of 36 sites of Pd and 12 of 55 of Pt.", "At Ba, Pd1, Pd2 and Sn, a coarser mesh of k-points may change the gradient by up to a quarter, or by 0.04 × 10²¹ V/m² where it is small."]}, "run_times": {"this_property": ["Our DFT code, r²SCAN single point with electric field gradients (8 atoms, 2,400 k-points): 22 s on 16 vCPUs (AMD EPYC).", "Our DFT code, r²SCAN single point with electric field gradients (8 atoms, 1,176 k-points): 45 s on 4 vCPUs (AMD EPYC).", "Together these used 8.9 vCPU-minutes."]}}